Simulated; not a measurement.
{"formula": "SrY12Co6", "space_group": "Im-3", "property": "orbital make-up of the electronic states", "method": {"name": "r²SCAN, with Löwdin's projections of the states", "program": "our DFT code", "known_error": "In our tests on 61 crystals, our DFT code and VASP agreed within 0.05 eV on a centre and 1 point on a share nine times in ten, but another choice of orbitals often changes a share by 10 to 60% of itself, and typically moves a centre by 0.1 eV, or by 0.3 for an early metal's d and 0.7 for a metal's p."}, "notes": ["Our DFT code projects the states on free atoms' orbitals, made orthogonal by Löwdin's method, and our own script averages over energy, so counts and shares are approximate.", "A shell's centre is the mean energy of the middle 80% of its filled states, over all its element's atoms, and its marks are the means around their 10% and 90% points. Its count includes its share of the bonds, so a formally empty shell has one too.", "Energies are from the Fermi level, and states are counted down to −12 eV, or −17 for Y 4d. A shell may have gaps between its marks, so its centre is a mean and needn't be a level. Weight in a distant band can pull a mark far out, and the centre too.", "Densities of states are of both spins, and are converged to about 5%, except beside narrow peaks and in dips. Those at the Fermi level are averaged over about 0.1 eV, so beside a steep edge they take in its tail.", "The rest of the states lies in shells that aren't named, such as most elements' outer s, or in no orbital, as between the atoms. Most metals' empty p shells aren't projected on, so their neighbours' counts and shares take in part of that weight.", "The empty d shell of Sr is projected on for the shares, and not for the counts.", "The d shells of Sr and Y are wide enough to take in part of the neighbours' states, so their weight in the filled states and at the Fermi level can be too high.", "The remaining notes are on the crystal's structure and ground state.", "r²SCAN puts the magnetic metals Cr, Fe and Co too low in energy beside many of their compounds, so one that has been made can seem unstable, most of all where that element is among its competing phases.", "r²SCAN can give a metal moments that are too large, or that the real one lacks, and can choose the wrong order."], "values": {"filled_shells": {"Y 4d": {"electrons_per_atom": 2.1, "centre_eV": -1.45, "lower_mark_eV": -2.9, "upper_mark_eV": -0.3}, "Co 3d": {"electrons_per_atom": 8.0, "centre_eV": -1.8, "lower_mark_eV": -3.0, "upper_mark_eV": -0.7}}, "states_at_the_fermi_level_per_eV_per_atom": 0.59, "mean_states_per_eV_per_atom_in_ranges_from_the_fermi_level": {"−1.5 to 0 eV": 1.26, "−0.3 to 0 eV": 0.74, "0 to 0.3 eV": 0.59, "0 to 1.5 eV": 1.22}, "shares_at_the_fermi_level_percent": {"Y 4d": 58, "Co 3d": 24, "Sr 4d": 4, "the rest": 14}, "states_at_the_fermi_level_per_eV_per_atom_of_its_element": {"Y 4d": 0.54, "Sr 4d": 0.43, "Co 3d": 0.44}}, "structure": {"cell": {"a": 9.965}, "sites": [["Y", "24g", 0, 0.1943, 0.3154], ["Sr", "2a", 0, 0, 0], ["Co", "12e", 0.1094, 0, 0.5]], "relaxed_in": "r²SCAN", "starting_structure": "a guess, made by putting other elements into a known structure and scaling its cell"}, "ground_state": {"method": "r²SCAN", "program": "our DFT code", "energy_above_hull_meV_per_atom": 85, "magnetic_order": "ferromagnetic"}, "notes_on_the_results": {"notes": ["Within 1.5 eV of the Fermi level the density of states, per eV and atom and averaged over about 0.1 eV, is highest (1.98) at −1.20 eV. It stays above half of that from −2.58 to −0.98 eV, which reaches beyond those 1.5 eV. Within 1.5 eV of the Fermi level it is lowest (0.59) at the Fermi level."]}, "run_times": {"this_property": ["Our DFT code, r²SCAN single point with density of states, 2 runs (19 atoms, 5×5×5 k-mesh, 10×10×10 k-mesh for the density of states, spin-polarised): 73 s to 2.8 min each on 16 vCPUs (Intel Xeon).", "Of these, the runs added for the analysis of the shells (methods run: r²SCAN) used 44 vCPU-minutes.", "Of these, the runs added for the analysis of the Fermi level (methods run: r²SCAN) used 19 vCPU-minutes.", "A calculation may also rest on runs that weren't added for it."]}}